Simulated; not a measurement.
{"formula": "Ba4AlNbO8", "space_group": "Cmmm", "property": "refractive index and optical absorption", "method": {"name": "r²SCAN by independent particles, moved to HSE06's gap, without excitons, local fields, phonons or spin–orbit coupling", "program": "dft", "known_error": "In our tests on 54 crystals with direct gaps over 1.2 eV, it missed the refractive index measured below the gap by 3% on average, while Abbe numbers were about a quarter too high, and absorption near the edge was often only half the measured."}, "notes": ["The onsets share the error of HSE06's gap. In our tests on 35 oxides of early transition metals to which it gave over 4 eV, HSE06's gap was always wider than the measured one, mostly an edge of absorption, by 1.0 eV on average.", "Coordinates of k are in the reciprocal axes of the conventional cell.", "The remaining notes are on the crystal's structure and ground state.", "In a wide-gap oxide of Ti, V, Nb, Ta, Mo or W, the gap in r²SCAN is typically 0 to 15% below the measured edge of absorption, by our tests."], "values": {"refractive_index_at_long_wavelengths": 2.02, "electronic_permittivity": 4.09, "refractive_index_at_589_nm": 2.07, "refractive_index_at_589_nm_by_polarisation": {"along a": 2.08, "along b": 2.06, "along c": 2.07}, "birefringence_at_long_wavelengths": 0.01, "birefringence_at_589_nm": 0.015, "abbe_number": 30, "onset_of_direct_absorption_at_1_per_μm_eV": 4.38, "onset_above_band_gap_eV": 0.25, "onset_of_direct_absorption_at_10_per_μm_eV": 4.75, "direct_absorption_at_589_nm_per_μm": 0, "efficiency_of_an_ideal_solar_cell_0.5_μm_thick_by_direct_absorption_percent": 0.0}, "structure": {"cell": {"a": 5.666, "b": 13.356, "c": 5.657}, "sites": [["Ba", "4i", 0, 0.3518, 0], ["Ba", "4j", 0, 0.1442, 0.5], ["Al", "2a", 0, 0, 0], ["Nb", "2c", 0.5, 0, 0.5], ["O", "4i", 0, 0.1443, 0], ["O", "4j", 0, 0.349, 0.5], ["O", "8o", 0.2504, 0, 0.2502]], "relaxed_in": "r²SCAN", "starting_structure": "a calculated one, made by putting other elements into a structure from the Materials Project or the Crystallography Open Database and relaxing it with the learned potential PET-OMat"}, "ground_state": {"method": "r²SCAN", "program": "dft", "energy_above_hull_meV_per_atom": 20, "magnetic_order": "none"}, "notes_on_the_results": {"notes": ["Every transition is moved up by 1.02 eV, which makes the least direct gap 4.16 eV, as in HSE06. The band gap in HSE06 is 4.13 eV, and without phonons nothing is absorbed between the two.", "The transition across r²SCAN's least direct gap, at the zone-boundary point k = (0, 1, 0), is forbidden or nearly so: its Kane energy 2|p|²/m is under 0.01 eV. The first transition at that point whose mean Kane energy is 1 eV or more lies 1.72 eV higher.", "Some polarisation reaches 1 per μm at 4.30 eV, and at 4.45 eV all of them do, a spread of 0.16 eV. By axis, it is first reached at 4.40 eV along a, 4.45 eV along b and 4.30 eV along c.", "Up to 11 eV, the mean ε₂, smoothed by 0.1 eV, has peaks of 4.0 at 6.8 eV and 5.6 at 9.8 eV.", "The remaining notes are on the crystal's structure and ground state.", "The crystal lies 20 meV per atom above another structure of this formula, one built by analogy with a form of Sr₄AlNbO₈, in space group P2_1/c."]}, "run_times": {"this_property": ["HSE06 single point with band energies (14 atoms, 36 k-points, bands at 3 k-points): 9 s on 16 vCPUs (AMD EPYC).", "r²SCAN single point with independent-particle optics (14 atoms, 96 k-points, 48-point k-mesh for the optics, 122 bands, k·p interpolation between the k-points): 53 s on 4 vCPUs (AMD EPYC).", "r²SCAN single point with independent-particle optics (14 atoms, 96 k-points, 1 k-point for the optics, 49 empty bands): 18 s on 4 vCPUs (AMD EPYC).", "Together these used 7.1 vCPU-minutes."]}}